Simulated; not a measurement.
{"material": "amorphous SiO₂/largely crystalline HfO₂ with an oxide layer of 75% Dy and 25% Cs", "family": "dipole layers between amorphous silica and largely crystalline hafnia", "design": {"dopant": "Dy", "codopant": "Cs", "share": 25}, "added_cations_1e14_per_cm2": {"Cs": 1.81, "Dy": 5.44}, "method": "Learned potentials made this structure. NEP89 quenched the two films, and PET-MAD relaxed them, and then, with every mass set to 25 u, melted the middle of the stack at 5000 K, held it at 3200 K for 4.5 ps, cooled it to 1400 K in 9 ps and then to 100 K, and relaxed it. r²SCAN in our DFT code at 500 eV (PAW, Γ point, dipole correction) then relaxed it for up to 12 steps, towards 0.12 eV/Å. Atoms tagged 0 stayed where the potentials put them, and those tagged 2 moved as one body. The undoped stacks' and crystalline oxides' values were calculated beforehand in our DFT code, with the same PAW files. A threshold shift is the vacuum step of a blank, which is the same stack with a layer of HfO₂, less this stack's. The learned potential is poor for open 4f shells, so it melted Y in place of Dy, and only the DFT relaxation tells the two apart. There Dy is trivalent, with its 4f electrons held in the core, so their levels are left out of the gap.", "check_against_measurements": "This method missed its check: for six elements, differences between mean shifts were 0.32 V off, where 0.25 was allowed and predicting no change gives 0.44. That supports a large change's direction, and not its size. The other quantities are unchecked. No measured shift was compared for Cs. Measured with Dy alone, in other stacks: about −0.25 V from a 1 nm cap, of which an unknown share reached the interface (Van Elshocht et al., Journal of Vacuum Science and Technology B 27, 209, 2009).", "limits": "There is no silicon channel, gate metal or fixed charge, and the layer was put at the interface by hand. The potentials have no explicit long-range electrostatics. PET-MAD's energies favour large dipoles more than r²SCAN's do, so it probably exaggerates differences between layers. The slab's free faces can set its gap. The melt's height is fixed by an assumed volume for each oxide, which the added thickness mostly repeats.", "note": "This is one small glass. Its step scatters from glass to glass by 0.6 to 1.2 V, depending on the layer, so only the mean of many is a prediction. A state's shares are as our DFT code divides it among the atoms, and another division would give other shares.", "caution": "Some of these results are doubtful; see the notes after them.", "zero_of_the_shifts": "The blank only adds HfO₂ to HfO₂, which should shift nothing, yet its vacuum step lies 0.26 ± 0.05 V from that of the stack with no layer, for an unknown cause. So the zero of these shifts is unsure by about that much, and those from the blank were mostly more negative than the measured ones.", "threshold_shift_of_all_cells_V": {"mean": -0.76, "standard_error": 0.079, "cells": 125, "mean_from_the_stack_with_no_layer": -0.489}, "r2SCAN": {"vacuum_step_hafnia_less_silica_eV": 0.32, "slab_gap_eV": 2.801, "highest_filled_state_shares": {"Si": 0.0, "O": 0.96, "Hf": 0.04, "Dy": 0.0, "Cs": 0.0}, "lowest_empty_state_shares": {"Si": 0.46, "O": 0.54, "Hf": 0.0, "Dy": 0.0, "Cs": 0.0}, "threshold_shift_V": -2.341, "largest_force_left_eV_per_angstrom": 0.085, "dopants": {"Cs": {"effective_coordination_number": 7.74, "oxygen_bond_angstrom": 3.148, "share_of_its_oxygens_on_Si": 0.71, "share_of_its_oxygens_on_Hf": 0.5}, "Dy": {"effective_coordination_number": 5.34, "oxygen_bond_angstrom": 2.266, "share_of_its_oxygens_on_Si": 0.28, "share_of_its_oxygens_on_Hf": 0.72}}, "Si_O_Si_bridges": 42, "oxygens_on_one_Si": 11, "O_O_bonds": 0}, "structure_from_the_learned_potentials": {"cell_angstrom": [10.5, 10.5, 29.0], "elements": "Si O O Si O O Si O O O O O O O O O O O Si Si O Si O O O O Si Si O O Si O O Si Si O Si O Si Si O O O O Si Si O O O O O O O Si Si O O O Si Si Si O O Si O O O Si O O O Si O Hf Hf O Hf O O O Hf O O Hf O O O O O O Hf Hf Hf O O O O Hf O Hf Hf O O Hf Hf O O Hf O Hf Hf O Hf O Hf O Hf O O O O O Hf O O Hf O O O Hf O O O O O O O O O O O Hf O Hf Dy Dy Cs Dy O O O O O O O O O Dy O Dy Dy Cs", "tags": "110110010111001001101111011001000100010100000111100100100011011010001010111222122112212221121211222211121221122221121111221122121121211221221112111111111111111111", "positions_angstrom": [[3.612, 9.814, 11.412], [3.647, 6.744, 9.504], [6.627, 9.704, 5.202], [9.556, 0.034, 10.636], [8.101, 6.35, 11.79], [6.718, 4.893, 7.396], [4.509, 2.993, 8.109], [5.887, 2.917, 8.982], [7.6, 8.615, 7.493], [0.132, 2.395, 14.271], [5.544, 5.637, 11.442], [7.033, 8.462, 14.587], [5.556, 5.339, 5.058], [1.045, 4.351, 5.719], [4.023, 9.969, 9.783], [8.348, 3.036, 8.059], [1.243, 9.675, 5.332], [7.555, 4.825, 9.862], [1.271, 4.56, 11.949], [0.204, 8.68, 6.109], [3.055, 8.249, 11.571], [7.886, 7.19, 15.138], [2.456, 0.272, 11.965], [1.215, 7.274, 9.81], [4.457, 6.346, 7.178], [9.66, 0.352, 12.178], [2.57, 7.046, 10.641], [7.862, 9.688, 6.278], [9.864, 2.401, 6.022], [0.886, 3.583, 10.65], [4.021, 10.445, 8.218], [7.293, 3.114, 5.61], [2.915, 6.08, 5.085], [0.342, 2.708, 9.479], [3.371, 5.82, 8.241], [4.822, 3.277, 6.529], [7.117, 3.914, 8.639], [8.215, 9.87, 9.907], [1.555, 5.878, 5.975], [6.858, 6.088, 10.746], [3.652, 4.265, 8.658], [3.831, 10.454, 5.098], [1.917, 5.953, 7.556], [3.85, 1.557, 8.308], [6.113, 4.17, 6.057], [1.648, 3.018, 14.566], [6.776, 7.48, 9.821], [10.424, 5.234, 12.436], [4.917, 9.942, 12.401], [1.891, 1.73, 5.951], [5.171, 9.845, 7.236], [2.557, 1.716, 14.765], [8.015, 0.734, 6.767], [0.844, 2.901, 6.455], [8.873, 5.484, 12.88], [9.223, 9.119, 5.6], [2.683, 10.059, 7.383], [0.941, 3.118, 8.069], [0.178, 8.315, 9.203], [7.878, 8.42, 9.111], [2.395, 0.167, 5.896], [2.312, 5.692, 11.499], [9.05, 6.476, 14.165], [8.362, 2.306, 6.588], [0.287, 9.58, 10.194], [4.749, 7.971, 5.179], [0.517, 7.113, 5.717], [4.431, 6.442, 5.564], [9.257, 7.567, 9.245], [0.293, 8.938, 7.716], [9.946, 1.466, 9.736], [5.069, 9.499, 5.637], [10.054, 9.133, 18.374], [8.917, 3.848, 18.685], [1.17, 2.232, 19.663], [3.709, 9.185, 22.122], [4.826, 7.436, 22.411], [6.191, 0.433, 23.884], [10.111, 5.603, 18.359], [3.707, 5.69, 22.123], [4.824, 0.435, 22.408], [2.085, 6.034, 17.749], [9.282, 4.167, 16.35], [7.49, 9.179, 23.512], [3.709, 2.187, 22.121], [10.227, 7.377, 20.299], [8.959, 5.682, 22.123], [6.235, 2.179, 21.925], [8.634, 0.429, 23.934], [7.757, 2.154, 18.469], [0.959, 8.994, 19.78], [2.241, 9.183, 23.516], [3.538, 7.36, 18.564], [3.385, 3.937, 23.935], [6.841, 3.032, 15.692], [2.257, 9.048, 18.241], [8.634, 3.928, 23.933], [4.824, 3.938, 22.409], [8.639, 7.431, 23.94], [7.486, 2.178, 23.51], [5.348, 9.557, 14.339], [4.763, 8.868, 18.006], [8.929, 7.437, 16.352], [2.238, 2.185, 23.511], [6.07, 4.678, 16.602], [0.942, 3.936, 23.885], [8.96, 9.179, 22.122], [1.102, 5.636, 19.785], [4.985, 3.976, 20.306], [10.078, 7.431, 22.414], [10.074, 3.93, 22.41], [0.989, 9.174, 21.932], [7.489, 5.68, 23.512], [5.327, 0.532, 20.222], [5.997, 9.226, 19.507], [3.39, 7.438, 23.942], [6.172, 2.432, 19.818], [7.18, 7.548, 19.787], [8.448, 1.083, 15.802], [2.42, 1.655, 18.148], [6.237, 9.177, 21.928], [6.197, 7.431, 23.885], [6.687, 1.258, 16.904], [4.841, 5.663, 18.176], [6.192, 3.934, 23.883], [2.238, 5.686, 23.515], [0.363, 0.419, 20.212], [0.985, 2.179, 21.927], [7.151, 10.11, 18.097], [8.729, 2.959, 14.959], [6.236, 5.681, 21.927], [7.444, 5.341, 18.125], [0.987, 5.679, 21.929], [10.273, 3.897, 20.282], [5.327, 2.626, 17.892], [3.384, 0.437, 23.934], [8.958, 2.178, 22.119], [3.715, 8.932, 15.043], [0.947, 7.43, 23.89], [0.943, 0.435, 23.884], [10.343, 2.39, 18.187], [6.197, 5.676, 19.794], [4.814, 7.388, 20.231], [10.074, 0.43, 22.41], [3.206, 3.792, 17.562], [0.26, 5.806, 16.314], [4.084, 6.277, 13.83], [0.979, 0.366, 13.605], [6.743, 6.07, 15.395], [2.239, 7.29, 20.097], [1.597, 4.145, 15.71], [2.248, 4.002, 19.59], [8.269, 4.052, 13.317], [2.03, 3.715, 13.084], [5.287, 0.516, 15.658], [7.522, 3.996, 20.182], [4.349, 4.384, 15.843], [9.977, 0.393, 17.221], [0.922, 10.251, 15.734], [2.994, 10.43, 16.633], [8.801, 7.425, 18.516], [5.192, 2.893, 12.453]]}, "structure_after_r2SCAN": {"cell_angstrom": [10.5, 10.5, 29.0], "elements": "Si O O Si O O Si O O O O O O O O O O O Si Si O Si O O O O Si Si O O Si O O Si Si O Si O Si Si O O O O Si Si O O O O O O O Si Si O O O Si Si Si O O Si O O O Si O O O Si O Hf Hf O Hf O O O Hf O O Hf O O O O O O Hf Hf Hf O O O O Hf O Hf Hf O O Hf Hf O O Hf O Hf Hf O Hf O Hf O Hf O O O O O Hf O O Hf O O O Hf O O O O O O O O O O O Hf O Hf Dy Dy Cs Dy O O O O O O O O O Dy O Dy Dy Cs", "tags": "110110010111001001101111011001000100010100000111100100100011011010001010111222122112212221121211222211121221122221121111221122121121211221221112111111111111111111", "positions_angstrom": [[3.54, 9.882, 11.34], [3.608, 6.816, 9.454], [6.627, 9.704, 5.202], [9.47, 0.048, 10.608], [7.838, 6.447, 11.788], [6.718, 4.893, 7.396], [4.509, 2.993, 8.109], [5.896, 2.907, 8.954], [7.6, 8.615, 7.493], [-0.009, 2.436, 14.289], [5.371, 5.551, 11.226], [6.866, 8.462, 14.341], [5.556, 5.339, 5.058], [1.045, 4.351, 5.719], [4.019, 9.941, 9.742], [8.348, 3.036, 8.059], [1.243, 9.675, 5.332], [7.556, 4.852, 9.84], [1.129, 4.684, 11.831], [0.204, 8.68, 6.109], [2.936, 8.333, 11.504], [7.703, 7.197, 14.914], [2.405, 0.406, 11.797], [1.159, 7.279, 9.751], [4.457, 6.346, 7.178], [9.556, 0.433, 12.131], [2.516, 7.099, 10.579], [7.862, 9.688, 6.278], [9.864, 2.401, 6.022], [0.795, 3.594, 10.617], [4.021, 10.445, 8.218], [7.293, 3.114, 5.61], [2.915, 6.08, 5.085], [0.291, 2.694, 9.455], [3.371, 5.82, 8.241], [4.822, 3.277, 6.529], [7.117, 3.914, 8.639], [8.134, 9.864, 9.89], [1.555, 5.878, 5.975], [6.717, 6.075, 10.659], [3.652, 4.265, 8.658], [3.831, 10.454, 5.098], [1.917, 5.953, 7.556], [3.85, 1.557, 8.308], [6.113, 4.17, 6.057], [1.462, 3.163, 14.525], [6.67, 7.468, 9.732], [10.28, 5.471, 12.098], [4.849, 10.032, 12.293], [1.891, 1.73, 5.951], [5.171, 9.845, 7.236], [2.475, 1.928, 14.637], [8.015, 0.734, 6.767], [0.844, 2.901, 6.455], [8.779, 5.568, 12.726], [9.223, 9.119, 5.6], [2.683, 10.059, 7.383], [0.941, 3.118, 8.069], [0.106, 8.321, 9.2], [7.811, 8.412, 9.111], [2.395, 0.167, 5.896], [2.27, 5.724, 11.402], [8.987, 6.53, 14.031], [8.362, 2.306, 6.588], [0.192, 9.566, 10.211], [4.749, 7.971, 5.179], [0.517, 7.113, 5.717], [4.431, 6.442, 5.564], [9.193, 7.565, 9.239], [0.293, 8.938, 7.716], [9.908, 1.437, 9.67], [5.069, 9.499, 5.637], [9.793, 9.451, 18.078], [8.556, 4.146, 18.505], [0.804, 2.559, 19.473], [3.311, 9.485, 21.886], [4.428, 7.737, 22.175], [5.793, 0.734, 23.647], [9.725, 5.918, 18.17], [3.31, 5.99, 21.886], [4.426, 0.736, 22.172], [1.738, 6.309, 17.529], [8.99, 4.376, 16.184], [7.092, 9.479, 23.276], [3.311, 2.488, 21.884], [9.857, 7.704, 20.051], [8.561, 5.983, 21.887], [5.838, 2.48, 21.689], [8.236, 0.73, 23.698], [7.421, 2.4, 18.361], [0.627, 9.282, 19.556], [1.843, 9.484, 23.28], [3.183, 7.626, 18.324], [2.987, 4.238, 23.699], [6.645, 3.096, 15.463], [1.971, 9.384, 18.058], [8.236, 4.228, 23.696], [4.426, 4.238, 22.172], [8.241, 7.732, 23.704], [7.088, 2.479, 23.273], [5.258, 9.656, 14.218], [4.437, 9.135, 17.762], [8.66, 7.553, 16.153], [1.84, 2.486, 23.275], [5.807, 4.724, 16.392], [0.544, 4.236, 23.648], [8.563, 9.479, 21.886], [0.73, 5.935, 19.568], [4.588, 4.253, 20.05], [9.68, 7.731, 22.178], [9.676, 4.231, 22.173], [0.592, 9.475, 21.695], [7.091, 5.98, 23.276], [4.933, 0.81, 19.973], [5.614, 9.457, 19.358], [2.992, 7.738, 23.706], [5.783, 2.714, 19.6], [6.819, 7.783, 19.589], [8.4, 1.242, 15.831], [1.962, 1.869, 17.864], [5.839, 9.478, 21.691], [5.799, 7.732, 23.649], [6.621, 1.356, 16.807], [4.485, 5.918, 17.912], [5.794, 4.234, 23.647], [1.84, 5.986, 23.278], [0.042, 0.712, 19.934], [0.588, 2.48, 21.691], [6.875, 10.22, 18.003], [8.56, 3.082, 14.862], [5.839, 5.981, 21.69], [7.07, 5.577, 17.875], [0.589, 5.98, 21.693], [9.91, 4.21, 20.077], [5.04, 2.873, 17.631], [2.987, 0.737, 23.697], [8.56, 2.479, 21.883], [3.599, 9.076, 14.87], [0.549, 7.731, 23.654], [0.545, 0.736, 23.648], [9.991, 2.732, 18.016], [5.832, 5.946, 19.542], [4.432, 7.684, 19.984], [9.677, 0.73, 22.173], [2.92, 4.06, 17.384], [-0.047, 6.018, 16.152], [4.044, 6.455, 13.645], [0.939, 0.503, 13.467], [6.608, 6.024, 15.095], [1.882, 7.569, 19.862], [1.332, 4.286, 15.658], [1.884, 4.298, 19.356], [8.285, 4.095, 13.128], [1.767, 3.891, 13.058], [5.225, 0.623, 15.511], [7.135, 4.302, 19.978], [4.096, 4.546, 15.587], [10.229, 0.724, 17.006], [0.976, 10.335, 15.482], [2.984, 10.623, 16.482], [8.444, 7.826, 18.285], [4.91, 2.927, 12.731]]}, "notes_on_the_results": {"known_limit": "Where our DFT code holds a lanthanide's 4f shell in the core, it uses pslibrary's PAW files with an added f projector. That projector was set by agreement with VASP, so a repeat in VASP isn't wholly independent. "}, "run_times": ["melt and quench of 2 cells with the learned potential PET-MAD, 64 runs (162 atoms): 1,912 to 5,877 s each on 4 vCPUs (AMD EPYC, Intel Xeon).", "r²SCAN relaxation in our DFT code, 126 runs (162 atoms): 134 to 1,678 s each on 16 vCPUs (AMD EPYC, Intel Xeon).", "HSE06 single point in our DFT code, 4 runs (162 atoms): 499 to 772 s each on 16 vCPUs (AMD EPYC)."]}